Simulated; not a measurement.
{"formula": "Ca(OH)2", "space_group": "P-3m1", "property": "Seebeck coefficient against doping and temperature", "of": {"carriers": "holes"}, "method": {"name": "Boltzmann equation at a constant relaxation time, on HSE06's bands with spin–orbit coupling, as our own script fitted them to its levels and r²SCAN's", "program": "The DFT code and BoltzTraP2 26.3.1", "known_error": "In our only tests with gaps over 1 eV in r²SCAN, on three oxides and TiCoSb, whose gaps reach 2.2 eV, it fell short of all 14 measured coefficients, typically by a third."}, "notes": ["BoltzTraP2 interpolated the bands from 154 k-points that symmetry leaves distinct, and misses further points near the edges by about 1 meV.", "Each mass is that of one parabolic band with as many holes and the same conductivity or Seebeck coefficient.", "The values without an axis are for grains of all orientations side by side.", "While one sign of carrier conducts, the coefficient depends on how the relaxation time changes with energy, and not on its length. The second set of values has scattering in proportion to the density of states, which in doped crystals missed measurements by more, nearly always falling short, and sometimes had the wrong sign.", "Doping only moves the Fermi level in the static crystal's bands, which is crude at 10²¹ per cm³. Phonon drag and polarons are left out, and whether the crystal can be so doped or so heated isn't calculated.", "The remaining notes are on the crystal's structure and ground state.", "The gap in r²SCAN+rVV10 is typically 20 to 30% too narrow, by our tests."], "caution": "Some of these results are doubtful; see the notes after them.", "structure": {"cell": {"a": 3.568, "c": 4.761}, "sites": [["Ca", "1a", 0, 0, 0], ["O", "2d", "1/3", "2/3", 0.2403], ["H", "2d", "1/3", "2/3", 0.4426]], "relaxed_in": "r²SCAN+rVV10", "starting_structure": "a measured one from the Crystallography Open Database"}, "values": {"net_doping_per_cm3": [1e+18, 1e+19, 1e+20, 1e+21], "seebeck_coefficient_microvolt_per_K": {"300 K": [686, 488, 294, 120], "600 K": [785, 587, 390, 204], "900 K": [846, 647, 450, 258]}, "seebeck_coefficient_with_scattering_by_density_of_states_microvolt_per_K": {"300 K": [599, 403, 222, 77], "600 K": [710, 512, 316, 135], "900 K": [769, 571, 373, 184]}, "seebeck_coefficient_by_axis_microvolt_per_K": {"a": {"300 K": [686, 488, 294, 120], "600 K": [784, 585, 388, 201], "900 K": [842, 644, 446, 254]}, "c": {"300 K": [683, 485, 291, 121], "600 K": [792, 593, 396, 213], "900 K": [857, 659, 461, 270]}}, "conductivity_over_relaxation_time_1e18_per_ohm_m_s": {"300 K": [0.013, 0.13, 1.3, 13], "600 K": [0.012, 0.12, 1.2, 12], "900 K": [0.011, 0.11, 1.1, 10]}, "conductivity_over_relaxation_time_by_axis_1e18_per_ohm_m_s": {"a": {"300 K": [0.015, 0.15, 1.5, 15], "600 K": [0.014, 0.14, 1.4, 14], "900 K": [0.013, 0.13, 1.3, 12]}, "c": {"300 K": [0.0078, 0.078, 0.78, 7.7], "600 K": [0.0075, 0.075, 0.75, 7.3], "900 K": [0.007, 0.07, 0.7, 6.8]}}, "fermi_level_below_the_valence_band_top_eV": {"300 K": [-0.13, -0.07, -0.01, 0.09], "600 K": [-0.33, -0.21, -0.09, 0.05], "900 K": [-0.55, -0.38, -0.2, 0.0]}, "conductivity_mass_in_electron_masses": {"300 K": [2.2, 2.2, 2.2, 2.2], "600 K": [2.3, 2.3, 2.3, 2.4], "900 K": [2.6, 2.6, 2.6, 2.7]}, "seebeck_mass_in_electron_masses": {"300 K": [4.4, 4.4, 4.5, 4.5], "600 K": [4.8, 4.8, 4.8, 5.0], "900 K": [5.1, 5.1, 5.1, 5.2]}, "highest_power_factor_over_relaxation_time_1e10_W_per_m_K2_s": {"300 K": 19, "600 K": 49, "900 K": 69}, "doping_at_that_power_factor_per_cm3": {"300 K": 8e+20, "600 K": 1e+21, "900 K": 1e+21}, "seebeck_coefficient_at_that_power_factor_microvolt_per_K": {"300 K": 133, "600 K": 204, "900 K": 258}, "gap_of_these_bands_eV": 6.12}, "ground_state": {"method": "r²SCAN+rVV10", "program": "dft", "energy_above_hull_meV_per_atom": 0, "magnetic_order": "none"}, "notes_on_the_results": {"notes": ["The bands are r²SCAN's, corrected by a fit to HSE06's own levels at 67 k-points. Near the edges the fit misses a point that is left out of it by about 1 meV, on average.", "The bands have a gap of 6.12 eV, against a gap of 4.99 eV in r²SCAN with spin–orbit coupling.", "Within 0.3 eV of their top, the valence bands have maxima at Γ (one valley), at Γ (one valley, 0.03 eV lower) and at K (2 valleys, 0.20 eV lower). Valleys with a barrier of under 15 meV between them count as one.", "The highest power factor is sought among the dopings of 10¹⁷ to 10²¹ per cm³ that give the coefficient the carriers' own sign, and leave the Fermi level within 0.5 eV of the gap. At 600 and 900 K it is still rising at one of those limits."]}, "run_times": {"this_property": ["r²SCAN single point, 2 runs (5 atoms): 4 s (240 k-points) and 5 s (864 k-points) on 4 vCPUs (AMD EPYC).", "r²SCAN single point with band energies, 2 runs (5 atoms, 240 k-points): 4 s (bands at 131 k-points) and 4 s (bands at 3 k-points) on 4 vCPUs (AMD EPYC).", "r²SCAN+SOC single point with band energies, 5 runs (5 atoms, 240 k-points): from 8 s (bands at 3 k-points) to 13 s (bands at 73 k-points) on 4 vCPUs (Intel Xeon), summing to 54 s.", "Gaussian-process model of a hybrid's correction to the bands, 3 runs: 1 to 2 s each on 4 vCPUs (AMD EPYC), summing to 4 s.", "HSE06+SOC single point with band energies, 2 runs (5 atoms, 108 k-points, light settings): 21 s (bands at 20 k-points) and 30 s (bands at 28 k-points) on 16 vCPUs (Intel Xeon).", "BoltzTraP2, band interpolation and Boltzmann transport (5 atoms, 5 bands, 154 irreducible k-points): 11 s on 4 vCPUs (AMD EPYC).", "BoltzTraP2, band interpolation and search for valleys (5 atoms, 5 bands, 154 irreducible k-points): 4 s on 4 vCPUs (AMD EPYC).", "Together these used 20 vCPU-minutes."]}}